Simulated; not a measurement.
{"material": "amorphous Si₇₉P₁₅Al₆ oxide", "nominal_atomic_percent": {"Al": 1.97, "O": 67.16, "P": 4.93, "Si": 25.94}, "how_its_cells_were_made": "The learned potential PET-MAD-S 1.6 cooled 6 melts of about 99 atoms (starting temperature 4200 to 4500 K) at 93 to 99 K/ps, with its pressure corrected to DFT's, to 45% of their starting temperature, and then to 300 K in a few ps. VASP, in r²SCAN+rVV10 without spin, then relaxed each glass's atoms and volume at 0 K. Springs kept the hot anions from pairing. So fast a quench leaves more disorder than a real glass has, and the composition may really crystallise or unmix.", "cells": 6, "density": {"method": "The volume that VASP's r²SCAN+rVV10 gave after the learned potential's quench.", "known_error": "It was 4% from the measured density (root mean square) in 45 oxide glasses and dense films.", "caution": "Some of these results are doubtful; see the notes after them.", "g_per_cm3": 2.31, "notes_on_the_results": {"caution": ["In cells 2 and 4, 8.5 to 9% of the volume lies over 2.2 Å from any atom, where another cell of this glass has 2%. Such holes can put the density, the conductivity and the dielectric constants far under a dense film's."]}}, "thermal_conductivity": {"method": "Calculated by the harmonic theory of Allen and Feldman, in r²SCAN+rVV10 without spin, by our plane-wave PAW DFT code. That relaxed each cell's atoms again at its volume, to 0.003 eV/Å, and found its force constants by perturbation theory, at 500 eV and Γ. They were interpolated to 4×4×4 wavevectors, with the long-ranged forces of the Born charges. A mode's diffusivity sums its couplings to the others by the heat flux, and we gave that sum's delta function a Gaussian's standard deviation of 1.5 to 1.6 meV, which is four spacings of the lower half of the modes. The modes have Bose–Einstein statistics, and the structure is frozen at every temperature. Anharmonicity, the long free paths of sound waves, any electrons' heat and a film's interfaces are left out.", "known_error": "It usually reads low, and it failed its check on films. For about 55 bulk oxide glasses at room temperature, it gave a median 0.8 of the measured value, and 0.65 to 1.1 for eight in ten. About a quarter of those were measured as diffusivities, which we multiplied by our own heat capacities. For 19 oxide and nitride films the median was 0.8 too, but that range was 0.5 to 1.6, and it predicted the changes between one laboratory's films no better than assuming none. In–Zn and In–Ga–Zn oxides read 0.45 to 0.75, and no oxide of Hf or Zr could be checked. Other temperatures are nearly unchecked, and the cold values can be much lower still, as Si₃N₄'s was at 100 K.", "numerical_tests": "In tests on three to fourteen oxide cells each, other k-points, a higher cutoff or HSE06 moved the value at 300 K by under 2%. Twice the atoms moved Al₂O₃'s by 2%, and SiO₂'s by −1 ± 8%. VASP's force constants, with our own sum, agreed within 3% in two cells.", "at_300_k_w_per_m_k": 0.899, "its_standard_error_over_the_cells": 0.05, "by_cell_at_300_k_w_per_m_k": {"1": 0.885, "2": 0.767, "3": 0.96, "4": 0.763, "5": 1.09, "6": 0.924}, "thermal_diffusivity_at_300_k_mm2_per_s": 0.529, "by_temperature_w_per_m_k": {"100 K": 0.448, "150 K": 0.623, "200 K": 0.745, "250 K": 0.833, "300 K": 0.899, "400 K": 0.99, "500 K": 1.05, "600 K": 1.09}}, "minimum_thermal_conductivity": {"method": "Cahill and Pohl's formula, for comparison, with the speeds of sound from Voigt's averages of VASP's r²SCAN+rVV10 elastic constants. For those a learned potential proposed how the ions follow a strain.", "known_error": "For about 75 oxides and nitrides, the value at 300 K was a median 1.0 times the measured one, and 0.7 to 1.6 for eight in ten. Such cells' Young's moduli average about a fifth under the measured ones, so the speeds are probably a tenth low.", "longitudinal_and_transverse_speeds_km_per_s": [5.88, 3.48], "at_300_k_w_per_m_k": 1.0, "at_high_temperature_w_per_m_k": 1.2}, "thermodynamics": {"method": "Our harmonic sums over the same r²SCAN+rVV10 modes of our DFT code, at constant volume.", "known_error": "They weren't checked against measurements. They leave out anharmonicity, expansion, the glass transition and the configurational entropy.", "heat_capacity_j_per_g_k": {"100 K": 0.259, "150 K": 0.409, "200 K": 0.536, "250 K": 0.642, "300 K": 0.733, "400 K": 0.872, "500 K": 0.967, "600 K": 1.03}, "vibrational_entropy_at_300_k_j_per_k_and_mole_of_atoms": 14.0, "zero_point_energy_mev_per_atom": 105.0}, "vibrations": {"method": "Our sums over the same harmonic r²SCAN+rVV10 modes and Allen–Feldman diffusivities of our DFT code, with the cells pooled. A participation ratio is 1 where all atoms share a mode's energy equally.", "known_error": "They weren't checked against measurements. In four cells of various glasses, VASP's wavenumbers agreed within about 5 cm⁻¹ (root mean square). So small a cell describes the lowest band poorly, and overstates a localised mode's participation ratio.", "columns": ["per cent of the modes", "their mean diffusivity in mm²/s", "per cent of the conductivity at 300 K", "their mean participation ratio at Γ", "per cent of the infrared intensity at Γ, by the Born charges of every cell"], "by_wavenumber_per_cm": {"0 to 100": [6.2, 0.942, 18.3, 0.5, 0.1], "100 to 200": [11.0, 0.804, 27.0, 0.51, 0.2], "200 to 300": [11.6, 0.625, 20.8, 0.49, 0.8], "300 to 400": [13.3, 0.45, 15.3, 0.48, 4.0], "400 to 500": [11.8, 0.308, 8.1, 0.45, 11.1], "500 to 600": [5.6, 0.276, 2.9, 0.39, 3.1], "600 to 700": [5.3, 0.332, 2.7, 0.35, 2.9], "700 to 800": [7.0, 0.275, 2.3, 0.3, 4.6], "800 to 900": [6.3, 0.154, 0.9, 0.22, 5.7], "900 to 1000": [2.8, 0.061, 0.1, 0.09, 10.8], "1000 to 1100": [7.8, 0.155, 0.6, 0.19, 37.1], "1100 to 1200": [7.2, 0.252, 0.7, 0.24, 14.2], "1200 to 1300": [3.2, 0.243, 0.2, 0.13, 3.9], "1300 to 1400": [1.0, 0.03, 0.0, 0.03, 1.5]}}, "dielectric_response": {"method": "Perturbation theory in r²SCAN+rVV10 by our DFT code, on a shifted 2×2×2 mesh, with the ions' part from the harmonic modes at Γ. One soft mode can dominate that part in a cell, so these are medians over every cell.", "known_error": "These weren't themselves checked against measurements. In 356 oxide cells both constants were a median 2% above those of a method in VASP, whose static constant erred by about 25% against measured oxides. That one was 1.6 to 1.8 times too high for five of nine films with much La or Zr, and only 0.4 to 0.6 of the four highest measured constants, those of Nb₂O₅, SrTa₂O₆, LaLuO₃ and a bismuth borate.", "electronic_dielectric_constant": 2.18, "static_dielectric_constant": 3.98, "mean_born_charges_e": {"Al": 2.73, "O": -1.58, "P": 3.41, "Si": 3.24}}, "run_times": ["r²SCAN+rVV10 relaxation, perturbation theory with a field and Allen–Feldman sums in our DFT code, 6 runs (97 to 104 atoms): 362 to 571 s each on 16 vCPUs (AMD EPYC)."]}